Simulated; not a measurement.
{"formula": "Ca5Pd6In", "space_group": "Immm", "property": "relaxed structure and formation energy", "method": {"name": "r²SCAN", "program": "dft", "known_error": "On alloys and other crystals with few anions or none in our tests, it missed measured formation enthalpies by 0.05 eV per atom and volumes by 1.5% on average. Its competing phases and elements may have used any of our builds. Put on one zero, their energies agreed within 0.13 meV per atom in nine of ten, but about one magnetic run in fifty ended in another state."}, "notes": ["A learned potential took the relaxation's first steps, and DFT finished it. No distortion of lower symmetry was looked for, except any that an order of spins or orbitals brings, so the crystal may be unstable against one.", "The hull is built from a list of measured and predicted phases of these elements, in the same method. Most of those were relaxed by a learned potential and then loosely by DFT, which in a few left the potential's cell as it was.", "In our tests the cohesive energies of 22 transition metals missed by 0.4 eV per atom on average, and a compound carries its elements' errors in proportion.", "The states at the Fermi level are averaged over about 0.1 eV.", "A label such as Ca1 counts that element's sites, in the structure's order.", "The formation energy is relative to fcc Ca, fcc Pd (ferromagnetic in r²SCAN, unlike the real metal; the moments lower that metal by about 10 meV per Pd atom) and tetragonal In.", "Our list of phases has no other structure of this formula, so none was compared."], "values": {"formation_energy_eV_per_atom": -0.659, "energy_above_hull_meV_per_atom": 64, "cohesive_energy_eV_per_atom": 3.78, "band_gap_eV": 0.0, "states_at_fermi_level_per_eV_per_atom": 0.36, "unenhanced_sommerfeld_coefficient_mJ_per_K2_per_mol_of_atoms": 0.85, "density_g_per_cm3": 6.37, "volume_Å3_per_atom": 20.7, "magnetic_order": "none", "dimensions_of_bonding": 3, "is_polar": false, "nearest_neighbours_Å": {"Pd–In": 2.83, "Ca–Pd": 2.92}, "neighbours": {"Ca1": "8 Pd (4 at 2.94 and 4 at 3.08 Å), 2 In at 3.44 Å and 4 Ca at 3.47 Å", "Ca2": "8 Pd (2 at 2.92, 4 at 2.95 and 2 at 3.16 Å), 4 Ca (2 at 3.44 and 2 at 3.47 Å) and 2 In at 3.47 Å", "Ca3": "8 Pd (4 at 3.05, 2 at 3.06 and 2 at 3.08 Å) and 6 Ca (2 at 3.44 and 4 at 3.47 Å)", "Pd1": "6 Ca (2 at 2.92 and 4 at 3.08 Å), 2 In at 2.92 Å and 5 Pd (1 at 3.16 and 4 at 3.37 Å)", "Pd2": "1 In at 2.83 Å, 7 Ca at 2.94 to 3.16 Å and 3 Pd (1 at 3.26 and 2 at 3.37 Å)", "In": "8 Pd (4 at 2.83 and 4 at 2.92 Å) [cube]"}, "lowest_mixture_of_other_formulas": [{"formula": "Ca2Pd2In", "space_group": "C2/c", "share_of_atoms": 0.417, "formation_energy_eV_per_atom": -0.768, "structure_is_from": "the Materials Project"}, {"formula": "CaPd", "space_group": "Cmcm", "share_of_atoms": 0.333, "formation_energy_eV_per_atom": -0.67, "structure_is_by_analogy": true}, {"formula": "CaPd2", "space_group": "Fd-3m", "share_of_atoms": 0.25, "formation_energy_eV_per_atom": -0.716, "structure_is_from": "the Materials Project"}], "energy_above_that_mixture_meV_per_atom": 64}, "structure": {"cell": {"a": 4.903, "b": 6.89, "c": 14.71}, "sites": [["Ca", "2a", 0, 0, 0], ["Ca", "4i", 0, 0, 0.3335], ["Ca", "4j", 0.5, 0, 0.1668], ["Pd", "4h", 0, 0.2297, 0.5], ["Pd", "8l", 0, 0.2634, 0.1576], ["In", "2d", 0.5, 0, 0.5]], "relaxed_in": "r²SCAN", "before_relaxation": {"source": "a calculated one from the Alexandria database", "space_group": "Immm", "cell": {"a": 4.947, "b": 6.941, "c": 14.811}, "sites": [["Ca", "2a", 0, 0, 0], ["Ca", "4i", 0, 0, 0.3336], ["Ca", "4j", 0.5, 0, 0.1668], ["Pd", "4h", 0, 0.2313, 0.5], ["Pd", "8l", 0, 0.2612, 0.1588], ["In", "2d", 0.5, 0, 0.5]]}}, "notes_on_the_results": {"notes": ["No lower state came from starting with parallel spins."]}, "run_times": {"relaxation_and_ground_state": ["The learned potential PET-MAD, first guess at the structure, which DFT may not use (12 atoms): 12 s on 4 vCPUs (AMD EPYC).", "r²SCAN single point, 4 runs (12 atoms): from 15 s (135 k-points, light settings) to 28 s (135 k-points, spin-polarised, light settings) on 4 vCPUs, summing to 87 s.", "r²SCAN single point (12 atoms, 360 k-points): 14 s on 16 vCPUs (AMD EPYC).", "r²SCAN relaxation, 2 runs (12 atoms, 5 steps): 15 s (160 k-points) and 21 s (360 k-points) on 16 vCPUs.", "r²SCAN single point with band energies (12 atoms, 200 k-points, bands at 162 k-points): 19 s on 16 vCPUs (Intel Xeon).", "Together these used 25 vCPU-minutes."]}}